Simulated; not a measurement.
{"formula": "BaMg2Sb2", "space_group": "P-3m1", "property": "point defect", "of": {"defect": "O on Sb's site"}, "method": {"name": "HSE06 supercell at one k-point, with the atoms held where r²SCAN+rVV10 left them after a search in PBEsol, and corrected for its size", "program": "VASP 6.6.1, with our DFT code for the band gap and the permittivities, and pydefect 0.10.1 for the correction"}, "notes": ["Charges from +1 to −1 were calculated, in a supercell of 50 atoms whose images lie 11.6 Å apart. There, at one mean-value k-point, away from Γ, VASP relaxed eleven defect structures with PBEsol, and then, with r²SCAN+rVV10, the best at each charge that the defect held. A relaxation stops, often at its first step in the second functional, once it is predicted to gain under 4 meV more in the first or 8 meV in the second, and that gain is counted. One that runs out of steps may have up to 50 meV left. The size correction (after Kumagai and Oba) uses a static permittivity of 13.7 to 15.5 by axis.", "Only the nearest neighbours are listed, so longer bonds may be left out.", "The remaining notes are on the crystal's structure and ground state.", "Without spin–orbit coupling, a narrow gap in r²SCAN+rVV10 of a compound of Sb, Te, Hg or Tl can be too wide as well as too narrow.", "With spin–orbit coupling a gap in r²SCAN+rVV10 is usually too narrow, so it needn't be nearer the real one than the gap without."], "caution": "Some of these results are doubtful; see the notes after them.", "values": {"host_band_gap_eV": 1.36, "stable_charges": [1, 0, -1], "transition_levels": [{"charges": "+1/0", "above_valence_band_eV": 0.93, "below_conduction_band_eV": 0.44}, {"charges": "0/-1", "above_valence_band_eV": 1.32, "below_conduction_band_eV": 0.05}]}, "structure": {"cell": {"a": 4.773, "c": 8.145}, "sites": [["Ba", "1a", 0, 0, 0], ["Mg", "2d", "1/3", "2/3", 0.3764], ["Sb", "2d", "1/3", "2/3", 0.7316]], "relaxed_in": "r²SCAN+rVV10", "starting_structure": "a measured one from the Crystallography Open Database"}, "ground_state": {"method": "r²SCAN+rVV10", "program": "our DFT code", "energy_above_hull_meV_per_atom": 0, "magnetic_order": "none"}, "notes_on_the_results": {"notes": ["VASP then ran HSE06 on three of the defect's structures and on the perfect cell, with the atoms held. Those are the states that were stable in r²SCAN or might become so, and the hybrid hasn't tested any other charge. The valence-band top is the perfect cell's highest level, moved by r²SCAN's step from its k-point to the true top, and the gap of 1.4 eV is HSE06's by our DFT code. These values leave out spin–orbit coupling, which narrows the ground state's gap by 0.21 eV.", "As the Fermi level rises through the gap, the defect's charge goes from +1 to 0, then −1. (+1/0) lies 0.93 eV above the valence-band top and 0.44 eV below the conduction-band bottom. (0/−1) lies 1.32 eV above the valence-band top and 0.05 eV below the conduction-band bottom.", "Counting from the valence-band top, the study from r²SCAN+rVV10's energies, in the same gap, has (+1/0) at 0.85 eV; (0/−1) at 1.32 eV.", "At a charge of +1, it has 4 Mg at 2.04 to 2.15 Å, where Sb had 4 Mg at 2.89 Å and 3 Ba at 3.52 Å (of which 3 Ba are now 4.44 Å away), and lies 1.1 Å off the site. At a charge of 0, with one unpaired electron and 53% of the atoms' spin on one O and three Ba, it has 4 Mg at 2.00 to 2.09 Å, where Sb had 4 Mg at 2.89 Å and 3 Ba at 3.52 Å (of which 3 Ba are now 4.46 to 4.48 Å away), and lies 1.2 Å off the site, and 3 Mg atoms have moved 0.7 Å towards the defect's site. At a charge of −1, it has 4 Mg at 1.97 to 2.05 Å, where Sb had 4 Mg at 2.89 Å and 3 Ba at 3.52 Å (of which 3 Ba are now 4.46 to 4.53 Å away), and lies 1.3 Å off the site, and 3 Mg atoms have moved 0.7 to 0.8 Å towards the defect's site.", "The level (0/−1) lies so near the conduction-band bottom that the charge −1 may not be stable.", "The remaining notes are on the crystal's structure and ground state.", "Learned potentials relaxed some other structures of this formula and put them higher, and DFT didn't calculate them, so one may still be lower."], "on_the_method": {"known_error": "Twenty donors' levels were 0.13 eV from measured ones on average, but the eight deeper than 0.1 eV were 0.3 off and the worst 1.2."}}, "run_times": {"this_property": ["Our DFT code, r²SCAN single point, 2 runs (5 atoms): 6 s (75 k-points) and 9 s (288 k-points) on 4 vCPUs.", "Our DFT code, r²SCAN single point with band energies, 3 runs (5 atoms, 75 k-points): from 7 s (bands at 18 k-points) to 12 s (bands at 68 k-points) on 4 vCPUs (AMD EPYC), summing to 30 s.", "Our DFT code, HSE06 single point with band energies (5 atoms, 144 k-points, bands at 2 k-points): 50 s on 16 vCPUs (AMD EPYC).", "Our DFT code, r²SCAN single point with band energies (5 atoms, 144 k-points, bands at 4 k-points): 7 s on 4 vCPUs (AMD EPYC).", "Our DFT code, r²SCAN DFPT Γ-point phonons, permittivity and Born charges with their ground state (5 atoms, 144 k-points, 405-point k-mesh for the density and further k-points of its own for the field's response): 33 s on 16 vCPUs (AMD EPYC).", "pydefect, finite-size charge corrections, 12 runs: 2 to 3 s each on 4 vCPUs, summing to 25 s.", "Its runs, timed or not, include those on the perfect crystal, and the semilocal search for the defect's structures."]}}